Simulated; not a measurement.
{"formula": "Nb6Pd5Au", "space_group": "Immm", "property": "orbital make-up of the electronic states", "method": {"name": "r²SCAN, with Löwdin's projections of the states", "program": "our DFT code", "known_error": "In our tests on 61 crystals, our DFT code and VASP agreed within 0.05 eV on a centre and 1 point on a share nine times in ten, but another choice of orbitals often changes a share by 10 to 60% of itself, and typically moves a centre by 0.1 eV, or by 0.3 for an early metal's d and 0.7 for a metal's p."}, "notes": ["Our DFT code projects the states on free atoms' orbitals, made orthogonal by Löwdin's method, and our own script averages over energy, so counts and shares are approximate.", "A shell's centre is the mean energy of the middle 80% of its filled states, over all its element's atoms, and its marks are the means around their 10% and 90% points. Its count includes its share of the bonds, so a formally empty shell has one too.", "Energies are from the Fermi level, and states are counted down to −12 eV, or −17 for Nb 4d. A shell may have gaps between its marks, so its centre is a mean and needn't be a level. Weight in a distant band can pull a mark far out, and the centre too.", "Densities of states are of both spins, and are converged to about 5%, except beside narrow peaks and in dips. Those at the Fermi level are averaged over about 0.1 eV, so beside a steep edge they take in its tail.", "The rest of the states lies in shells that aren't named, such as most elements' outer s, or in no orbital, as between the atoms. Most metals' empty p shells aren't projected on, so their neighbours' counts and shares take in part of that weight.", "These states are calculated without spin–orbit coupling, which would split Au 5d."], "values": {"filled_shells": {"Nb 4d": {"electrons_per_atom": 4.2, "centre_eV": -2.21, "lower_mark_eV": -5.2, "upper_mark_eV": -0.4}, "Pd 4d": {"electrons_per_atom": 9.1, "centre_eV": -3.69, "lower_mark_eV": -5.1, "upper_mark_eV": -1.8}, "Au 5d": {"electrons_per_atom": 9.5, "centre_eV": -5.53, "lower_mark_eV": -6.2, "upper_mark_eV": -3.1}}, "states_at_the_fermi_level_per_eV_per_atom": 0.63, "mean_states_per_eV_per_atom_in_ranges_from_the_fermi_level": {"−1.5 to 0 eV": 0.9, "−0.3 to 0 eV": 0.76, "0 to 0.3 eV": 0.57, "0 to 1.5 eV": 0.78}, "shares_at_the_fermi_level_percent": {"Nb 4d": 70, "Pd 4d": 19, "Au 5d": 2, "the rest": 10}, "states_at_the_fermi_level_per_eV_per_atom_of_its_element": {"Nb 4d": 0.88, "Pd 4d": 0.28, "Au 5d": 0.14}}, "structure": {"cell": {"a": 3.955, "b": 8.304, "c": 11.892}, "sites": [["Nb", "4g", 0, 0.2453, 0], ["Nb", "8l", 0, 0.2523, 0.3323], ["Pd", "2b", 0, 0.5, 0.5], ["Pd", "4i", 0, 0, 0.1676], ["Pd", "4j", 0.5, 0, 0.333], ["Au", "2c", 0.5, 0.5, 0]], "relaxed_in": "r²SCAN", "starting_structure": "a calculated one from the Alexandria database"}, "ground_state": {"method": "r²SCAN", "program": "our DFT code", "energy_above_hull_meV_per_atom": 37, "magnetic_order": "none"}, "notes_on_the_results": {"notes": ["Within 1.5 eV of the Fermi level the density of states, per eV and atom and averaged over about 0.1 eV, is highest (1.15) at −1.30 eV. Within 1.5 eV of the Fermi level it is lowest (0.50) at the upper end of that range."]}, "run_times": {"this_property": ["Our DFT code, r²SCAN single point with density of states (12 atoms, 10×10×10 k-mesh, 18×18×18 k-mesh for the density of states): 2.5 min on 16 vCPUs (Intel Xeon)."]}}